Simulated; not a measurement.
{"series": "Al adatoms on Al(111), with a solute in a quarter of its top layer", "what_changes": "the solute", "about": "These values are gathered from the members' own records, and the series may have further members that aren't given here. A pair of members is compared in the methods that have both. The methods disagree on it if two put it in opposite orders, each by more than any stated margin, and it's otherwise too close to tell if one is within that margin. Signs are counted likewise. A percentage is null where the mean size is within the margin. Agreement between methods doesn't show that they're right.", "quantities": [{"quantity": "barrier for hopping, in the easiest direction, in eV", "methods_and_checks": [{"for": ["none"], "about": "Plane-wave PAW in the DFT code. Sites and paths were searched on a learned potential that was corrected to each member's first method, and were converged in every semilocal one, while any hybrid's values are single points. A barrier for hopping is the highest saddle on the lowest route that was found from the adatom's lowest site to a copy of it, less that site's energy. On flat faces, mostly of metals, r²SCAN+rVV10's barriers have a median error of 26% against 87 measurements, which misses our mark of 20%."}, {"for": ["Mg", "Si", "Ti", "Cr", "Mn", "Cu", "Zn", "Ga", "Ge", "Zr", "Mo", "Pd", "Ag", "In", "Ta", "W", "Au", "Pb"], "about": "Plane-wave PAW in the DFT code. Sites and paths were searched on a learned potential that was corrected to each member's first method, and were converged in every semilocal one, while any hybrid's values are single points. A barrier for hopping is the highest saddle on the lowest route that was found from the adatom's lowest site to a copy of it, less that site's energy. On flat faces, mostly of metals, r²SCAN+rVV10's barriers have a median error of 26% against 87 measurements, which misses our mark of 20%. No strained, capped, alloyed or partly covered metal was among them."}], "members": [{"member": "none", "r²SCAN+rVV10": 0.049, "PBEsol": 0.038, "RPBE": 0.038}, {"member": "Mg", "r²SCAN+rVV10": 0.736, "PBEsol": 0.645, "RPBE": 0.635}, {"member": "Si", "r²SCAN+rVV10": 0.302, "PBEsol": 0.306, "RPBE": 0.263}, {"member": "Ti", "r²SCAN+rVV10": 0.068, "PBEsol": 0.04, "RPBE": 0.072}, {"member": "Cr", "PBEsol": 0.288, "r²SCAN+rVV10": 0.129, "RPBE": 0.133}, {"member": "Mn", "note": "Its own record lists a doubt, and the adatom is only metastable on the surface. A rearranged structure has an adsorption energy of -4.14 eV in PBEsol.", "PBEsol": 1.127, "r²SCAN+rVV10": 0.094, "RPBE": 0.523}, {"member": "Cu", "r²SCAN+rVV10": 0.698, "PBEsol": 0.815, "RPBE": 0.546}, {"member": "Zn", "note": "Its own record lists a doubt.", "r²SCAN+rVV10": 0.131, "PBEsol": 0.149, "RPBE": 0.164}, {"member": "Ga", "r²SCAN+rVV10": 0.068, "PBEsol": 0.055, "RPBE": 0.115}, {"member": "Ge", "r²SCAN+rVV10": 0.093, "PBEsol": 0.091, "RPBE": 0.11}, {"member": "Zr", "r²SCAN+rVV10": 0.216, "PBEsol": 0.148, "RPBE": 0.193}, {"member": "Mo", "note": "Its own record lists a doubt.", "PBEsol": 0.548, "r²SCAN+rVV10": 0.485, "RPBE": 0.459}, {"member": "Pd", "note": "Its own record lists a doubt.", "r²SCAN+rVV10": 0.531, "PBEsol": 0.779, "RPBE": 0.513}, {"member": "Ag", "r²SCAN+rVV10": 0.239, "PBEsol": 0.168, "RPBE": 0.254}, {"member": "In", "r²SCAN+rVV10": 0.475, "PBEsol": 0.45, "RPBE": 0.498}, {"member": "Ta", "r²SCAN+rVV10": 0.365, "PBEsol": 0.366, "RPBE": 0.301}, {"member": "W", "r²SCAN+rVV10": 0.678, "PBEsol": 0.669, "RPBE": 0.594}, {"member": "Au", "note": "Its own record lists a doubt, and the adatom is only metastable on the surface.", "r²SCAN+rVV10": 0.223, "PBEsol": 0.323, "RPBE": 0.259}, {"member": "Pb", "note": "Its own record lists a doubt, and the adatom is only metastable on the surface. A rearranged structure has an adsorption energy of -3.52 eV in r²SCAN+rVV10.", "PBEsol": 0.606}], "agreement": {"margin": 0.02, "all methods": {"on_each_member's_sign": {"agree": 18, "disagree": 0}, "on_each_pair's_order": {"agree": 116, "disagree": 22, "too_close_to_tell": 15}}, "r²SCAN+rVV10 against PBEsol": {"on_each_member's_sign": {"agree": 18, "disagree": 0}, "on_each_pair's_order": {"agree": 120, "disagree": 19, "too_close_to_tell": 14}, "mean_difference": -0.0792, "mean_absolute_difference_as_percent_of_the_mean_size": 29.4, "mean_absolute_difference_in_changes_between_members_as_percent_of_their_mean_size": 55.2}, "RPBE against PBEsol": {"on_each_member's_sign": {"agree": 18, "disagree": 0}, "on_each_pair's_order": {"agree": 127, "disagree": 12, "too_close_to_tell": 14}, "mean_difference": -0.0742, "mean_absolute_difference_as_percent_of_the_mean_size": 27.8, "mean_absolute_difference_in_changes_between_members_as_percent_of_their_mean_size": 46.2}}}, {"quantity": "adsorption energy, in eV", "methods_and_checks": ["Plane-wave PAW in the DFT code. Sites and paths were searched on a learned potential that was corrected to each member's first method, and were converged in every semilocal one, while any hybrid's values are single points. An adsorption energy is from the clean slab and the free atom, and is negative where the atom binds. Against 26 measured adsorption energies of metal atoms, nearly all on metals, r²SCAN+rVV10's median error is 26% (0.53 eV; always guessing the measured median gives 15%), and it binds too strongly in 21. That misses our mark of 10%."], "members": [{"member": "none", "r²SCAN+rVV10": -2.866, "PBEsol": -2.974, "RPBE": -2.454}, {"member": "Mg", "r²SCAN+rVV10": -3.137, "PBEsol": -3.183, "RPBE": -2.646}, {"member": "Si", "r²SCAN+rVV10": -3.068, "PBEsol": -3.22, "RPBE": -2.683}, {"member": "Ti", "r²SCAN+rVV10": -2.682, "PBEsol": -2.757, "RPBE": -2.252}, {"member": "Cr", "PBEsol": -2.943, "r²SCAN+rVV10": -2.693, "RPBE": -2.307}, {"member": "Mn", "note": "Its own record lists a doubt, and the adatom is only metastable on the surface. A rearranged structure has an adsorption energy of -4.14 eV in PBEsol.", "PBEsol": -3.789, "r²SCAN+rVV10": -2.68, "RPBE": -2.732}, {"member": "Co", "note": "Its own record lists a doubt. In PBEsol and RPBE its slab has a lower, reconstructed top layer, from which any adsorption energy counts.", "PBEsol": -4.163, "RPBE": -3.482}, {"member": "Cu", "r²SCAN+rVV10": -3.348, "PBEsol": -3.565, "RPBE": -2.81}, {"member": "Zn", "note": "Its own record lists a doubt.", "r²SCAN+rVV10": -2.881, "PBEsol": -3.007, "RPBE": -2.462}, {"member": "Ga", "r²SCAN+rVV10": -2.874, "PBEsol": -2.979, "RPBE": -2.482}, {"member": "Ge", "r²SCAN+rVV10": -2.787, "PBEsol": -2.952, "RPBE": -2.455}, {"member": "Zr", "r²SCAN+rVV10": -2.789, "PBEsol": -2.859, "RPBE": -2.34}, {"member": "Mo", "note": "Its own record lists a doubt.", "PBEsol": -3.096, "r²SCAN+rVV10": -2.905, "RPBE": -2.502}, {"member": "Pd", "note": "Its own record lists a doubt.", "r²SCAN+rVV10": -3.098, "PBEsol": -3.569, "RPBE": -2.823}, {"member": "Ag", "r²SCAN+rVV10": -2.722, "PBEsol": -2.786, "RPBE": -2.287}, {"member": "In", "r²SCAN+rVV10": -2.995, "PBEsol": -3.167, "RPBE": -2.628}, {"member": "Sb", "note": "Its own record lists a doubt, and the adatom is only metastable on the surface. A rearranged structure has an adsorption energy of -4.78 eV in r²SCAN+rVV10. In r²SCAN+rVV10 its slab has a lower, reconstructed top layer, from which any adsorption energy counts.", "r²SCAN+rVV10": -2.826, "PBEsol": -2.934}, {"member": "Ta", "r²SCAN+rVV10": -2.761, "PBEsol": -2.882, "RPBE": -2.321}, {"member": "W", "r²SCAN+rVV10": -3.026, "PBEsol": -3.163, "RPBE": -2.582}, {"member": "Ir", "note": "Its own record lists a doubt, and the adatom is only metastable on the surface. A rearranged structure has an adsorption energy of -5.16 eV in r²SCAN+rVV10.", "r²SCAN+rVV10": -2.588}, {"member": "Au", "note": "Its own record lists a doubt, and the adatom is only metastable on the surface.", "r²SCAN+rVV10": -2.809, "PBEsol": -3.03, "RPBE": -2.465}, {"member": "Pb", "note": "Its own record lists a doubt, and the adatom is only metastable on the surface. A rearranged structure has an adsorption energy of -3.52 eV in r²SCAN+rVV10.", "r²SCAN+rVV10": -2.961, "PBEsol": -3.084, "RPBE": -2.525}, {"member": "Bi", "note": "Its own record lists a doubt, and the adatom is only metastable on the surface. A rearranged structure has an adsorption energy of -4.03 eV in r²SCAN+rVV10.", "r²SCAN+rVV10": -2.819, "PBEsol": -3.005, "RPBE": -2.455}], "agreement": {"margin": 0.02, "all methods": {"on_each_member's_sign": {"agree": 22, "disagree": 0}, "on_each_pair's_order": {"agree": 176, "disagree": 30, "too_close_to_tell": 24}}, "PBEsol against r²SCAN+rVV10": {"on_each_member's_sign": {"agree": 21, "disagree": 0}, "on_each_pair's_order": {"agree": 161, "disagree": 29, "too_close_to_tell": 20}, "mean_difference": -0.201, "mean_absolute_difference_as_percent_of_the_mean_size": 6.9, "mean_absolute_difference_in_changes_between_members_as_percent_of_their_mean_size": 91.1}, "RPBE against r²SCAN+rVV10": {"on_each_member's_sign": {"agree": 20, "disagree": 0}, "on_each_pair's_order": {"agree": 148, "disagree": 18, "too_close_to_tell": 24}, "mean_difference": 0.384, "mean_absolute_difference_as_percent_of_the_mean_size": 13.5, "mean_absolute_difference_in_changes_between_members_as_percent_of_their_mean_size": 53.2}}}, {"quantity": "barrier for exchange with a surface atom, in eV", "methods_and_checks": ["Plane-wave PAW in the DFT code. Sites and paths were searched on a learned potential that was corrected to each member's first method, and were converged in every semilocal one, while any hybrid's values are single points. In an exchange the adatom takes a surface atom's place, and that atom becomes the adatom. On flat faces, mostly of metals, r²SCAN+rVV10's barriers have a median error of 26% against 87 measurements, which misses our mark of 20%. No strained, capped, alloyed or partly covered metal was among them."], "members": [{"member": "Mg", "r²SCAN+rVV10": 0.761, "PBEsol": 0.74, "RPBE": 0.644}, {"member": "Si", "r²SCAN+rVV10": 0.577, "PBEsol": 0.532, "RPBE": 0.375}, {"member": "Cr", "PBEsol": 0.226, "r²SCAN+rVV10": 0.675, "RPBE": 0.352}, {"member": "Mn", "note": "Its own record lists a doubt, and the adatom is only metastable on the surface. A rearranged structure has an adsorption energy of -4.14 eV in PBEsol.", "PBEsol": 0.1, "r²SCAN+rVV10": 0.461, "RPBE": 0.408}, {"member": "Co", "note": "Its own record lists a doubt. In PBEsol and RPBE its slab has a lower, reconstructed top layer, from which any adsorption energy counts.", "PBEsol": 1.218, "RPBE": 1.133}, {"member": "Cu", "r²SCAN+rVV10": 0.419, "PBEsol": 0.338, "RPBE": 0.349}, {"member": "Zn", "note": "Its own record lists a doubt.", "r²SCAN+rVV10": 0.366, "PBEsol": 0.308, "RPBE": 0.213}, {"member": "Ga", "r²SCAN+rVV10": 0.464, "PBEsol": 0.403, "RPBE": 0.307}, {"member": "Ge", "r²SCAN+rVV10": 0.196, "PBEsol": 0.262, "RPBE": 0.171}, {"member": "Mo", "note": "Its own record lists a doubt.", "PBEsol": 0.118, "r²SCAN+rVV10": 0.241, "RPBE": 0.103}, {"member": "Pd", "note": "Its own record lists a doubt.", "r²SCAN+rVV10": 0.415, "PBEsol": 0.288, "RPBE": 0.341}, {"member": "Ag", "r²SCAN+rVV10": 0.486, "PBEsol": 0.432, "RPBE": 0.314}, {"member": "In", "r²SCAN+rVV10": 0.519, "PBEsol": 0.548, "RPBE": 0.528}, {"member": "Ta", "r²SCAN+rVV10": 0.546, "PBEsol": 0.452, "RPBE": 0.386}, {"member": "W", "r²SCAN+rVV10": 0.139, "PBEsol": 0.043, "RPBE": 0.023}, {"member": "Ir", "note": "Its own record lists a doubt, and the adatom is only metastable on the surface. A rearranged structure has an adsorption energy of -5.16 eV in r²SCAN+rVV10.", "r²SCAN+rVV10": 0.105}, {"member": "Au", "note": "Its own record lists a doubt, and the adatom is only metastable on the surface.", "r²SCAN+rVV10": 0.353, "PBEsol": 0.446}, {"member": "Pb", "note": "Its own record lists a doubt, and the adatom is only metastable on the surface. A rearranged structure has an adsorption energy of -3.52 eV in r²SCAN+rVV10.", "r²SCAN+rVV10": 0.556, "PBEsol": 0.575, "RPBE": 0.522}], "agreement": {"margin": 0.02, "all methods": {"on_each_member's_sign": {"agree": 17, "disagree": 0}, "on_each_pair's_order": {"agree": 92, "disagree": 32, "too_close_to_tell": 11}}, "PBEsol against r²SCAN+rVV10": {"on_each_member's_sign": {"agree": 16, "disagree": 0}, "on_each_pair's_order": {"agree": 88, "disagree": 22, "too_close_to_tell": 10}, "mean_difference": -0.0852, "mean_absolute_difference_as_percent_of_the_mean_size": 24.8, "mean_absolute_difference_in_changes_between_members_as_percent_of_their_mean_size": 76.0}, "RPBE against r²SCAN+rVV10": {"on_each_member's_sign": {"agree": 15, "disagree": 0}, "on_each_pair's_order": {"agree": 81, "disagree": 16, "too_close_to_tell": 8}, "mean_difference": -0.119, "mean_absolute_difference_as_percent_of_the_mean_size": 26.4, "mean_absolute_difference_in_changes_between_members_as_percent_of_their_mean_size": 48.1}}}]}